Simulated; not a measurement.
{"film": "NiSi", "face": "NiSi(111)", "precursor": "Ni(acac)2", "co_reactants": ["Si2Cl6", "H2"], "abbreviations": {"Hacac": "acetylacetone (enol), C5H8O2", "acac": "acetylacetonate, C5H7O2"}, "about": "A calculated cycle of thermal atomic layer deposition (ALD), in growth on one face of the film itself, so it says nothing of nucleation on another material. Its values are calculated, and use a measurement only where they say so. The precursor and the process may never have been tried, and volatility wasn't calculated. * marks an adsorbed species, (g) a gas and (s) a solid. Formulas show which atoms are joined, and no multiple bonds.", "caveat": "In rev-vdW-DF2's tests of this slab with Cl, CO and an adatom, a finer k-mesh than the energies' moved an energy of adsorption by up to 0.01 eV (0.8%), a wider cell (where the site was the same) by 0.009 eV (0.7%), and more held layers by 0.03 eV (2.3%), where the percentages are of those energies' mean size.", "series": ["Thermal ALD on NiSi(111) with Si2Cl6 and then H2, in which the metal's precursor changes", "Thermal ALD on NiSi(111) from Ni(acac)2, in which the co-reactant changes", "Thermal ALD from Ni(acac)2 and Si2Cl6 and then H2, in which the film or its face changes"], "conditions": "Ni(acac)2 at 10 Pa for 2 s, then Si2Cl6 at 100 Pa for 10 s, then H2 at 100 Pa for 10 s, each followed by 5 s in vacuum.", "method": {"slab": "The slab was cut from the crystal at rev-vdW-DF2's lattice (a = 5.156, b = 3.364, c = 5.600 Å), and is 8.2 Å thick, with its lowest 57% of atoms held and Ni and Si outermost. In rev-vdW-DF2 it had the lowest surface energy, by only 1 to 3%, of 39 endings of 9 low-index faces that aren't polar, each in its smallest cell, at chemical potentials midway between those of the film's equilibria with its two neighbouring solids.", "dft": "Plane-wave PAW DFT in our DFT code. Each adsorbed fragment and each step was calculated alone on a slab about 11 to 14 Å wide. Learned potentials proposed poses and paths, and rev-vdW-DF2 gave the structures and the adsorbates' harmonic vibrations. r²SCAN+rVV10, optB88-vdW and RPBE are single points on those. optB88-vdW is close kin to rev-vdW-DF2, so their agreement shows little. RPBE has no dispersion, and can leave a molecule unbound on those structures, which acts as a false barrier to its landing, so its kinetics means little for bulky precursors.", "network": "The steps were listed by rule: the loss of each ligand, the scissions of small fragments, chosen transfers of H and of ligands, and the ways to volatile products. A step outside that list may be faster. A metal complex or silane that any of our cycles doses is taken only in the pose in which it lands, even where a step makes it on the face. Some have a form that is lower by 0.2 to about 2 eV, so such a step can be far too slow. A larger ligand breaks down only by the one or two routes that a rough search with the learned potential PET-MAD found easiest, and takes H in one order. That choice matters: for one Ru precursor, adding other cycles' carbon fragments cut the growth 7 to 600 times, and the precursor's own deposition thousands of times.", "rates": "Harmonic transition-state theory, on the adsorbates' own modes less a saddle's lowest, with those under 50 cm⁻¹ raised to that, and ideal gases with their full entropy. There's no tunnelling, and equivalent paths count once. Diffusion and a molecule's landing in its adsorbed state are assumed to have no barrier. An atom joins or leaves a solid, with no barrier, as a bare adatom. On a flat face a lone one usually lies well above the solid, so the last ligand may leave more easily at a real step or island. A metal atom can also do so with one of the face's O, as at a kink, and in a further run with one halogen. Either can give etching, which may or may not be real. Where DFT's layers of a compound film's own elements, or of Al or Zn, gather into islands, atoms also pass straight between those and the solids, which can speed etching as well as growth, though a step's values are a lone adatom's. Other atoms first have to leave theirs.", "simulation": "Our own mean-field rate equations, with 15 sites a nm² and nothing fitted to measurements, ran from the clean face for up to 100 cycles. Residues can go on building up for thousands, so even a growth that isn't marked as still changing may later fall, or stop. By-products never return, one with a metal, Si or B but no C or H leaves no faster than its vapour pressure in that functional allows (where it isn't also a reactant, and the calculated solids and 100 Pa of O2 can make it up; RPBE's is often many powers of ten above the others', and can give false etching), and the face keeps its structure. In a cycle, residues stay on top and block the face, and a solid that their chemical potentials favour is only noted. The precursor was also run by itself, on the steps that all its cycles on this face share, and once more with its metal's carbides, nitrides, oxides and phosphides free to grow and one atomic layer of the film within reach. Any carbon of its own can also become graphite, with no barrier, in a third such run, and in no other. In those three its own O, and its N except on a nitride, are crowded as its other fragments are. No other solid has a surface of its own, so the model can miss the growth of an oxide that ends a real window. The cycles ended sooner only where they repeated exactly, or were very slow to integrate. Any others are marked as still changing if their deposit varied by over 5% plus 0.005 atoms a nm² in the last 30, unless they swing. A swing's mean can depend on the time steps. The metal and each calculated compound of the film's two elements can grow, with no barrier to nucleation or to mixing, though a bare metal atom reaches a compound only through its pure solid, and one atomic layer of the earlier film can react in each cycle, or in the whole of a reactant's run by itself. Many windows rest on that depth. Si or B that nothing takes up stays adsorbed, so its dose limits itself by assumption. Bare foreign adatoms that are under 1e-20 a site name no solid, unless the face also holds islands of them, or bare carbon chains.", "crowding": "A fragment's binding weakens as in DFT's layers of it, or of one with the same two or more atoms other than H, and steeply beyond the densest, which a small cell can make too sharp for a large ligand. Any other, and NH3, is raised by the layer's spreading pressure times its van der Waals footprint, and if it's volatile by at most its binding. Any attraction in DFT's layers is left out, unless single atoms gather into islands. A gas with a calculated vapour pressure counts as volatile above 1e-4 Pa, a sharp switch that can itself start or stop the growth. Only this cycle's own layers lend their curves, so another cycle on this face may crowd the same fragment differently. A molecule that may lie on top of the layer takes almost no room, so one that evaporates slowly can pile up past a layer. A metal complex's saddle is raised as its reactants are, and any other by the mean of its two sides. There are no hydrogen bonds between unlike species, so NH3 and H2O are hindered too much. In 5678 of our rev-vdW-DF2 calculations of a fragment or a saddle in a layer of another, made after this rule was chosen, the mean rise was 0.52 eV, and 0.80 eV by this rule, whose mean error was 0.50 eV (77% of the rises' mean size). 40% of those layers were of O, CO, Cl or F, and 75% on pure metals. A full layer can jam, since a step's products need their whole size in it, which can give a false lack of growth. Growth can be very sensitive to those sizes: making one residue 7% smaller cut one cycle's a hundredfold, and giving fragments that differ only in H their own sizes, in place of one, moved some onsets by over 200 K, in several functionals alike. The model also assumes that H crowds only H, that bare metal atoms crowd only each other, that a co-reactant's own O, N, halogen, Si, B, Al or Zn species crowd only each other (but for O beside a halide or oxide precursor), and that all the rest crowd each other. In DFT's layers those groups do crowd each other. The assumption stands in for a real layer's defects and for reactions on top of it, so the groups' amounts can add up to more than a real face holds. One further run has a single group. Where a layer was calculated in two cells, and its lone fragment binds more strongly in the wider one than in the narrower, that gain is left out, as is any smaller repulsion."}, "checks_against_measurements": ["This model missed our pass mark against published processes (70% of each outcome right, and temperatures within 50 K, better than guessing their median and 75% in order). So did an earlier version, whose cases guided its changes. It ran at its own doses, on flat faces, and is fitted to no case, but wasn't built blind to any. Growth counted, self-limited or not, at any temperature that the paper tried, unless one foreign solid stayed favoured. The figures are rev-vdW-DF2's. Its new cases are too few for a pass. Of 6 processes that grew the metal, it grew it in 3, but all of those are just old cases with one more dose. In 6 that grew an oxide or a nitride, it grew no metal, but nothing else either. For 7 precursors, its temperatures of decomposition were a mean 219 K from the published ones (42% of the absolute temperature; +162 K with its sign), or 120 K (23%; +40 K) if their carbon can become graphite, against 85 K for guessing their median. Many of the published ones are only upper bounds, and one is disputed. On the old cases, which are no test of the changes, it grew the metal in 19 of the 24 that did (RPBE in 4, and rev-vdW-DF2 in 2 if every adsorbate crowds every other), and wrongly in 3 of the 11 that didn't. It was off by 78 K (16%; +58 K) in 18 lowest reported temperatures of growth, against 47 K for guessing, and by 267 K (50%; +255 K) in 8 of decomposition, or 126 K (24%; +37 K) with graphite, against 86 K. Temperatures outside 50 to 650 °C count as those ends, and without graphite 9 of the 15 precursors didn't decompose below 650 °C. Most of the processes that grew the metal burn the ligands of Ru, Rh or Ir, and none confirms the model's growth from a chloride, or of a silicide or an aluminide.", "Against the tabulated enthalpies of 26 whole reactions of 12 precursors (halides, carbonyls and RuO₄), for each molecule of precursor, the mean absolute error was 1.57 eV (47% of the mean size) in rev-vdW-DF2, 1.59 (47%) in r²SCAN+rVV10, 1.94 (57%) in optB88-vdW and 1.76 (52%) in RPBE. Every one was too far uphill in every method, so the methods' spread doesn't show this error. VASP repeated three of them in all but RPBE, and was a further 0.05 to 0.36 eV uphill (2% to 13% of the error). In rev-vdW-DF2, 93 differences between them of over 0.3 eV (5.1 on average) were 15% off, and 95% had the right sign. So rev-vdW-DF2 missed our pass mark (0.5 eV and 15%). For 3 that burn two precursors' ligands, the mean absolute error was 5.53 eV (8.9% of the mean size) in rev-vdW-DF2, 4.46 (7.1%) in r²SCAN+rVV10, 5.67 (9.1%) in optB88-vdW and 4.88 (7.8%) in RPBE. So rev-vdW-DF2 missed our pass mark (the same).", "Against 15 barriers of small molecules on Ru, Rh, Ir and NiAl, derived from measurements (three are those of functionals that match molecular beams, one of them RPBE), the mean absolute error was 0.41 eV (46% of the mean size) in rev-vdW-DF2, 0.50 (55%) in r²SCAN+rVV10, 0.35 (39%) in optB88-vdW and 0.16 (18%) in RPBE. On average rev-vdW-DF2 put the 7 from the gas 0.56 eV (77%) too low, the 5 splittings on the surface 0.29 eV (31%) too low and the 3 recombinations 0.28 eV (22%) too high. In rev-vdW-DF2, 29 differences between them of over 0.2 eV (0.87 on average) were 58% off, and 86% had the right sign. So rev-vdW-DF2 missed our pass mark (0.2 eV and 25%, with differences under 50% off and 85% right in sign). RPBE met it. Trends between faces are barely tested. No measured case had a halogen, a precursor or a large ligand, or was on Mo or a silicide.", "Against 9 binding energies of H, O and small molecules on Ru, Rh and Ir, derived from measurements, the mean absolute error was 0.33 eV (29% of the mean size) in rev-vdW-DF2, 0.49 (43%) in r²SCAN+rVV10, 0.33 (29%) in optB88-vdW and 0.29 (25%) in RPBE. In rev-vdW-DF2, all of them were too strong. RPBE's error is mostly that of NH₃ and two alkanes, which it binds too weakly or not at all. In rev-vdW-DF2, 7 differences between them of over 0.2 eV (0.61 on average) were 25% off, and 100% had the right sign. So rev-vdW-DF2 missed our pass mark (0.2 eV and 25%, with differences under 50% off and 85% right in sign). Trends between faces are barely tested. No measured case had a halogen, a precursor or a large ligand, or was on Mo or a compound."], "this_network": {"fragments": 95, "steps": {"with a saddle": 131, "with no saddle on their lowest proposed path": 1, "with an estimated top": 3, "dropped, since a fragment of theirs falls apart by itself": 1}, "layers": 17}, "how_steps_are_given": "Each functional's list is the reaction energy and the barrier (electronic, in eV), and log10 of the rate constant per second at 200, 300 and 400 °C. All are for the bare face, and count from reactants that lie apart, so crowding changes them. A rate is the constant times each reactant's coverage, and a landing's is for one site at its dose's pressure. The bonds and the prefactor are rev-vdW-DF2's, and the prefactor goes with the electronic barrier at 300 °C. The lists of fastest steps rank only scissions, chosen transfers and desorption, and not additions or most other reverse steps, which may be faster.", "cycle": {"simulation": "rev-vdW-DF2's at 425 °C", "outcome": "self-limited growth, off the film's composition, with solid C favoured", "its last cycle's balance for each Ni atom, to two figures, without traces but with side reactions, which an endless supply of gas can make huge": "Ni(acac)2(g) + 0.26 Si2Cl6(g) + 5.5 H2(g) → 0.027 Ni3Si2(s) + 0.45 Ni2Si(s) + 0.067 CH2CCHCCH(g) + 0.058 CH3CHCH2(g) + 0.37 CH3CCH(g) + 3.5 C2H4(g) + 0.41 C2H2(g) + 0.64 CO(g) + 1.6 HCl(g) + 3.4 H2O(g)", "route": "One closed route along that cycle's net flows, for one unit of Ni2Si. Others run beside it, so its net reaction needn't be the balance.", "net": {"reaction": "2 Ni(acac)2(g) + 1/2 Si2Cl6(g) + 31/2 H2(g) → Ni2Si(s) + 10 C2H4(g) + 3 HCl(g) + 8 H2O(g)", "electronic energy, and free energy at 200, 300 and 400 °C with each gas at 1 bar, in eV": {"rev-vdW-DF2": [1.8, -0.78, -1.65, -2.46], "r²SCAN+rVV10": [2.01, -0.56, -1.44, -2.25], "optB88-vdW": [2.45, -0.12, -0.99, -1.81], "RPBE": [-1.0, -3.57, -4.45, -5.26]}, "agreement": "The functionals agree on the sign at 300 °C, where they differ by up to 3.46 eV, or 162% of its mean size.", "by_other_methods": {"about": "Enthalpy at 298 K, partly from measurement. The gases and the solid's free atoms are in each method, in Gaussians, with rev-vdW-DF2's vibrations. The atoms condense by their elements' measured enthalpies of sublimation (CRC Handbook, 2000), and a compound forms from its elements in rev-vdW-DF2. It has no spin–orbit coupling, whose lowering of a heavy atom would put deposition further downhill. No rate or simulation uses it. Against the tabulated enthalpies of 12 reductions of gaseous halides and oxides by H₂, the mean absolute error was 0.46 eV (20% of the mean size) in ωB97M-V, 0.55 (23%) in ωB97M(2) and 0.35 (15%) in CCSD(T). So ωB97M-V missed our pass mark (0.5 eV and 15%). On the 26 reactions by which the slabs' methods were checked, the mean absolute error was 0.72 eV (21% of the mean size) in ωB97M-V, 0.85 (25%) in ωB97M(2) and 0.32 (9.4%) in CCSD(T). On the 3 that burn ligands, the mean absolute error was 1.68 eV (2.7% of the mean size) in ωB97M-V, 1.68 (2.7%) in ωB97M(2) and 0.32 (2.1%) in CCSD(T) (on the 1 that gave a value). No scored case had Rh or Ir. The double hybrid ωB97M(2) can break down on Ni and Co complexes: it gives 4.0 eV for Ni(CO)4 → Ni + 4 CO, over twice CCSD(T)'s 1.9. No scored case had Co.", "enthalpy_at_25_°C_eV": {"CCSD(T)": 1.03, "ωB97M-V": 0.88, "ωB97M(2)": 2.31}}}, "doses": [{"dose": "Ni(acac)2", "sum": "2 Ni(acac)2(g) + 4 C2* + Si* → Ni2Si(s) + 4 CH2CCC* + 4 CHCCH* + 6 H2(g) + 8 O*", "steps": [{"step": "Ni(acac)2(g) → Ni(acac)2*", "times": "2", "rev-vdW-DF2": [-2.47, 0.0, 3.7, 3.7, 3.6], "r²SCAN+rVV10": [-2.86, 0.0, 3.7, 3.7, 3.6], "optB88-vdW": [-2.65, 0.0, 3.7, 3.7, 3.6], "RPBE": [-0.01, 0.0, -3.5, -3.4, -3.3]}, {"step": "Ni(acac)2* → Ni(acac)* + acac*", "times": "2", "note": "Its top is the highest of several saddles.", "rev-vdW-DF2": [-2.69, 0.05, 11.9, 12.0, 12.0], "r²SCAN+rVV10": [-2.8, 0.0, 13.0, 13.1, 13.1], "optB88-vdW": [-2.44, 0.07, 11.7, 11.8, 11.9], "RPBE": [-2.45, 0.22, 10.1, 10.5, 10.8], "bonds_at_the_saddle": "Ni–O 1.95 Å", "log10_prefactor": 12.4}, {"step": "Ni(acac)* → Ni* + acac*", "times": "2", "note": "Its lowest proposed path had no saddle. Any further barrier is the height of a pose on that path over the lowest one.", "rev-vdW-DF2": [-0.37, 0.15, 11.6, 11.9, 12.2], "r²SCAN+rVV10": [-0.41, 0.16, 11.5, 11.9, 12.2], "optB88-vdW": [-0.39, 0.12, 11.9, 12.2, 12.5], "RPBE": [-0.25, 0.08, 12.4, 12.6, 12.8], "log10_prefactor": 13.3}, {"step": "acac* → CH3C(CH)O* + CH3CO*", "times": "4", "rev-vdW-DF2": [-0.45, 0.75, 5.6, 6.9, 7.9], "r²SCAN+rVV10": [-0.6, 0.79, 5.2, 6.6, 7.6], "optB88-vdW": [-0.43, 0.69, 6.3, 7.5, 8.4], "RPBE": [-0.65, 0.6, 7.2, 8.3, 9.0], "bonds_at_the_saddle": "C–C 2.30 Å", "log10_prefactor": 13.6}, {"step": "CH3C(CH)O* → CH3CCH* + O*", "times": "4", "rev-vdW-DF2": [-0.78, 1.05, 1.4, 3.2, 4.6], "r²SCAN+rVV10": [-0.9, 1.19, -0.2, 2.0, 3.5], "optB88-vdW": [-0.8, 1.04, 1.4, 3.3, 4.6], "RPBE": [-0.68, 1.28, -1.1, 1.2, 2.8], "bonds_at_the_saddle": "C–O 1.81 Å", "log10_prefactor": 12.5}, {"step": "CH3CCH* → CH2CCH* + H*", "times": "4", "rev-vdW-DF2": [0.01, 1.2, 1.1, 3.1, 4.5], "r²SCAN+rVV10": [-0.07, 1.2, 1.1, 3.1, 4.5], "optB88-vdW": [0.02, 1.3, 0.1, 2.2, 3.8], "RPBE": [0.16, 1.39, -0.9, 1.4, 3.1], "bonds_at_the_saddle": "C–H 1.62 Å", "log10_prefactor": 13.6}, {"step": "CH2CCH* → CHCCH* + H*", "times": "4", "rev-vdW-DF2": [-0.11, 1.24, 1.3, 3.3, 4.7], "r²SCAN+rVV10": [-0.23, 1.22, 1.5, 3.5, 4.9], "optB88-vdW": [-0.09, 1.28, 0.8, 2.9, 4.4], "RPBE": [0.05, 1.37, -0.1, 2.2, 3.8], "bonds_at_the_saddle": "C–H 1.67 Å", "log10_prefactor": 14.2}, {"step": "CH3CO* → CH3C* + O*", "times": "4", "rev-vdW-DF2": [-0.76, 0.59, 7.1, 8.1, 8.9], "r²SCAN+rVV10": [-0.85, 0.6, 6.9, 8.0, 8.7], "optB88-vdW": [-0.78, 0.57, 7.3, 8.3, 9.0], "RPBE": [-0.65, 0.79, 5.0, 6.4, 7.4], "bonds_at_the_saddle": "C–O 1.98 Å", "log10_prefactor": 13.3}, {"step": "CH3C* → CH2C* + H*", "times": "4", "rev-vdW-DF2": [-0.26, 0.89, 4.4, 5.8, 6.8], "r²SCAN+rVV10": [-0.45, 0.83, 5.0, 6.3, 7.2], "optB88-vdW": [-0.26, 0.9, 4.2, 5.6, 6.7], "RPBE": [-0.15, 1.04, 2.7, 4.4, 5.6], "bonds_at_the_saddle": "C–H 1.59 Å", "log10_prefactor": 13.6}, {"step": "CH2C* + C2* → CH2CCC*", "times": "4", "rev-vdW-DF2": [-0.51, 1.52, -1.8, 1.0, 3.0], "r²SCAN+rVV10": [-0.47, 1.78, -4.6, -1.3, 1.1], "optB88-vdW": [-0.49, 1.48, -1.4, 1.3, 3.3], "RPBE": [-0.43, 1.36, -0.1, 2.4, 4.2], "bonds_at_the_saddle": "C–C 2.08 Å", "log10_prefactor": 14.4}, {"step": "2 H* → H2*", "times": "6", "rev-vdW-DF2": [1.15, 1.33, -0.4, 2.0, 3.7], "r²SCAN+rVV10": [1.43, 1.52, -2.3, 0.4, 2.3], "optB88-vdW": [1.15, 1.39, -1.0, 1.5, 3.2], "RPBE": [1.08, 1.35, -0.6, 1.8, 3.5], "bonds_at_the_saddle": "H–H 0.88 Å", "log10_prefactor": 13.7}, {"step": "H2* → H2(g)", "times": "6", "rev-vdW-DF2": [0.07, 0.07, 10.9, 10.9, 10.8], "r²SCAN+rVV10": [0.06, 0.06, 11.0, 11.0, 10.9], "optB88-vdW": [0.08, 0.08, 10.7, 10.7, 10.7], "RPBE": [-0.02, 0.0, 11.8, 11.6, 11.4], "log10_prefactor": 11.5}, {"step": "Ni* → Ni(s)", "times": "2", "reaction_energy_eV": {"rev-vdW-DF2": 0.51, "r²SCAN+rVV10": 0.51, "optB88-vdW": 0.49, "RPBE": 0.59}}, {"step": "Ni(s) + Si* → NiSi(s)", "times": "2", "reaction_energy_eV": {"rev-vdW-DF2": -0.52, "r²SCAN+rVV10": -0.36, "optB88-vdW": -0.51, "RPBE": -0.45}}, {"step": "2 NiSi(s) → Ni2Si(s) + Si*", "reaction_energy_eV": {"rev-vdW-DF2": -0.1, "r²SCAN+rVV10": -0.28, "optB88-vdW": -0.04, "RPBE": -0.16}}]}, {"dose": "Si2Cl6", "sum": "1/2 Si2Cl6(g) → 3 Cl* + Si*", "steps": [{"step": "Si2Cl6(g) → Si2Cl6*", "times": "1/2", "rev-vdW-DF2": [-0.54, 0.0, 4.7, 4.7, 4.6], "r²SCAN+rVV10": [-0.58, 0.0, 4.7, 4.7, 4.6], "optB88-vdW": [0.0, 4.7, 4.7, 4.6], "RPBE": [0.39, 0.39, -4.1, -3.1, -2.4]}, {"step": "Si2Cl6* → SiCl2SiCl3* + Cl*", "times": "1/2", "rev-vdW-DF2": [-1.6, 0.41, 8.0, 8.8, 9.3], "r²SCAN+rVV10": [-1.75, 0.53, 6.8, 7.8, 8.5], "optB88-vdW": [-1.59, 0.45, 7.7, 8.5, 9.1], "RPBE": [-1.28, 0.88, 3.1, 4.7, 5.9], "bonds_at_the_saddle": "Cl–Si 2.18 Å", "log10_prefactor": 12.4}, {"step": "SiCl2SiCl3* → SiCl3* + SiCl2*", "times": "1/2", "rev-vdW-DF2": [-0.8, 0.42, 7.8, 8.6, 9.1], "r²SCAN+rVV10": [-0.9, 0.38, 8.3, 9.0, 9.5], "optB88-vdW": [-0.74, 0.58, 6.2, 7.3, 8.0], "RPBE": [-0.76, 0.91, 2.7, 4.3, 5.5], "bonds_at_the_saddle": "Si–Si 3.25 Å", "log10_prefactor": 12.3}, {"step": "SiCl3* → SiCl2* + Cl*", "times": "1/2", "rev-vdW-DF2": [-0.62, 0.15, 11.2, 11.5, 11.7], "r²SCAN+rVV10": [-0.7, 0.17, 11.0, 11.3, 11.5], "optB88-vdW": [-0.57, 0.21, 10.6, 10.9, 11.2], "RPBE": [-0.58, 0.31, 9.5, 10.1, 10.5], "bonds_at_the_saddle": "Si–Cl 2.98 Å", "log10_prefactor": 12.8}, {"step": "SiCl2* → SiCl* + Cl*", "rev-vdW-DF2": [-0.84, 0.35, 8.6, 9.2, 9.7], "r²SCAN+rVV10": [-1.06, 0.34, 8.7, 9.3, 9.8], "optB88-vdW": [-0.74, 0.46, 7.4, 8.3, 8.9], "RPBE": [-0.78, 0.54, 6.5, 7.6, 8.2], "bonds_at_the_saddle": "Cl–Si 2.42 Å", "log10_prefactor": 12.3}, {"step": "SiCl* → Cl* + Si*", "rev-vdW-DF2": [-0.37, 0.65, 5.4, 6.6, 7.4], "r²SCAN+rVV10": [-0.43, 0.63, 5.6, 6.8, 7.6], "optB88-vdW": [-0.37, 0.72, 4.6, 5.9, 6.9], "RPBE": [-0.32, 0.76, 4.2, 5.6, 6.6], "bonds_at_the_saddle": "Si–Cl 2.78 Å", "log10_prefactor": 12.3}]}, {"dose": "H2", "sum": "4 CH2CCC* + 4 CHCCH* + 43/2 H2(g) + 3 Cl* + 8 O* → 10 C2H4(g) + 3 HCl(g) + 8 H2O(g) + 4 C2*", "steps": [{"step": "CH2CCC* → CH2C* + C2*", "times": "4", "rev-vdW-DF2": [0.51, 2.04, -6.9, -3.2, -0.6], "r²SCAN+rVV10": [0.47, 2.25, -9.1, -5.0, -2.1], "optB88-vdW": [0.49, 1.97, -6.1, -2.6, 0.0], "RPBE": [0.43, 1.79, -4.2, -1.0, 1.3], "bonds_at_the_saddle": "C–C 2.08 Å", "log10_prefactor": 14.8}, {"step": "CHCCH* → CHC* + CH*", "times": "4", "rev-vdW-DF2": [1.85, -6.0, -2.7, -0.3], "r²SCAN+rVV10": [0.72, 1.88, -6.3, -2.9, -0.5], "optB88-vdW": [0.69, 1.88, -6.3, -2.9, -0.5], "RPBE": [0.68, 2.02, -7.8, -4.1, -1.5], "bonds_at_the_saddle": "C–C 2.10 Å", "log10_prefactor": 13.6}, {"step": "H2(g) → H2*", "times": "43/2", "rev-vdW-DF2": [-0.07, 0.0, 5.8, 5.7, 5.7], "r²SCAN+rVV10": [-0.06, 0.0, 5.8, 5.7, 5.7], "optB88-vdW": [-0.08, 0.0, 5.8, 5.7, 5.7], "RPBE": [0.02, 0.02, 5.8, 5.7, 5.7]}, {"step": "H2* → 2 H*", "times": "43/2", "rev-vdW-DF2": [-1.15, 0.18, 7.8, 8.0, 8.2], "r²SCAN+rVV10": [-1.43, 0.09, 8.8, 8.9, 8.9], "optB88-vdW": [-1.15, 0.25, 7.1, 7.5, 7.7], "RPBE": [-1.08, 0.28, 6.8, 7.2, 7.5], "bonds_at_the_saddle": "H–H 0.88 Å", "log10_prefactor": 9.6}, {"step": "CH2C* + H* → CH2CH*", "times": "4", "rev-vdW-DF2": [-0.42, 1.58, -2.8, 0.0, 2.0], "r²SCAN+rVV10": [-0.36, 1.76, -4.8, -1.6, 0.6], "optB88-vdW": [-0.43, 1.63, -3.5, -0.5, 1.5], "RPBE": [-0.52, 1.53, -2.4, 0.4, 2.3], "bonds_at_the_saddle": "C–H 1.62 Å", "log10_prefactor": 13.9}, {"step": "CHC* + H* → C2H2*", "times": "4", "rev-vdW-DF2": [-0.7, 1.15, 1.6, 3.6, 5.1], "r²SCAN+rVV10": [-0.73, 1.25, 0.6, 2.8, 4.4], "optB88-vdW": [-0.7, 1.21, 1.0, 3.2, 4.7], "RPBE": [-0.82, 1.25, 0.6, 2.8, 4.3], "bonds_at_the_saddle": "C–H 1.88 Å", "log10_prefactor": 13.8}, {"step": "2 CH* → C2H2*", "times": "2", "rev-vdW-DF2": [-0.19, 1.48, -3.1, -0.3, 1.6], "r²SCAN+rVV10": [-0.15, 1.59, -4.2, -1.2, 0.9], "optB88-vdW": [-0.2, 1.5, -3.3, -0.5, 1.5], "RPBE": [-0.3, 1.45, -2.7, 0.0, 1.9], "bonds_at_the_saddle": "C–C 2.11 Å", "log10_prefactor": 12.7}, {"step": "C2H2* + H* → CH2CH*", "times": "6", "rev-vdW-DF2": [-0.23, 1.06, 2.0, 3.9, 5.3], "r²SCAN+rVV10": [-0.15, 1.23, 0.3, 2.5, 4.1], "optB88-vdW": [-0.24, 1.14, 1.2, 3.3, 4.7], "RPBE": [-0.23, 1.26, -0.1, 2.2, 3.8], "bonds_at_the_saddle": "C–H 1.83 Å", "log10_prefactor": 13.3}, {"step": "CH2CH* + H* → C2H4*", "times": "10", "rev-vdW-DF2": [0.35, 1.72, -4.4, -1.3, 0.9], "r²SCAN+rVV10": [0.5, 1.9, -6.4, -2.9, -0.4], "optB88-vdW": [0.34, 1.72, -4.4, -1.3, 0.9], "RPBE": [0.27, 1.77, -5.0, -1.7, 0.5], "bonds_at_the_saddle": "C–H 1.88 Å", "log10_prefactor": 13.9}, {"step": "C2H4* → C2H4(g)", "times": "10", "rev-vdW-DF2": [1.76, 1.76, -0.8, 2.3, 4.5], "r²SCAN+rVV10": [2.01, 2.01, -3.6, 0.0, 2.5], "optB88-vdW": [1.74, 1.74, -0.6, 2.5, 4.6], "RPBE": [1.14, 1.14, 5.7, 7.7, 9.1], "log10_prefactor": 17.7}, {"step": "Cl* + H* → HCl*", "times": "3", "rev-vdW-DF2": [1.89, 1.94, -7.1, -3.6, -1.1], "r²SCAN+rVV10": [2.16, 2.17, -9.5, -5.6, -2.8], "optB88-vdW": [1.92, 2.02, -7.9, -4.3, -1.7], "RPBE": [1.82, 1.96, -7.3, -3.7, -1.2], "bonds_at_the_saddle": "Cl–H 1.40 Å", "log10_prefactor": 13.5}, {"step": "HCl* → HCl(g)", "times": "3", "rev-vdW-DF2": [0.28, 0.28, 11.5, 11.9, 12.1], "r²SCAN+rVV10": [0.29, 0.29, 11.3, 11.7, 12.0], "optB88-vdW": [0.31, 0.31, 11.2, 11.6, 11.9], "RPBE": [-0.04, 0.0, 13.0, 13.1, 13.1], "log10_prefactor": 14.3}, {"step": "H* + O* → OH*", "times": "16", "rev-vdW-DF2": [0.51, 1.43, -1.4, 1.1, 2.9], "r²SCAN+rVV10": [0.59, 1.59, -3.1, -0.3, 1.7], "optB88-vdW": [0.56, 1.55, -2.6, 0.1, 2.1], "RPBE": [0.35, 1.47, -1.8, 0.8, 2.7], "bonds_at_the_saddle": "O–H 1.27 Å", "log10_prefactor": 13.7}, {"step": "2 OH* → H2O* + O*", "times": "8", "rev-vdW-DF2": [0.89, 0.89, 2.5, 4.2, 5.5], "r²SCAN+rVV10": [0.93, 0.93, 2.0, 3.9, 5.2], "optB88-vdW": [0.95, 0.95, 1.9, 3.7, 5.0], "RPBE": [1.06, 1.06, 0.7, 2.7, 4.2], "bonds_at_the_saddle": "O–H 1.14 Å, H–O 1.34 Å", "log10_prefactor": 12.1}, {"step": "H2O* → H2O(g)", "times": "8", "rev-vdW-DF2": [0.6, 0.6, 9.8, 10.8, 11.4], "r²SCAN+rVV10": [0.78, 0.78, 7.8, 9.1, 10.0], "optB88-vdW": [0.56, 0.56, 10.2, 11.1, 11.6], "RPBE": [0.21, 0.21, 13.0, 13.1, 13.1], "log10_prefactor": 16.0}]}]}, "competing_reactions": {"fastest_steps_of_each_reactant_and_ligand": {"Ni(acac)2*": [{"step": "Ni(acac)2* → Ni(acac)* + acac*", "values": "as above"}, {"step": "Ni(acac)2* → Ni(CH3C(O)CHC(CH2)O)(acac)* + H*", "note": "Its top is the highest of several saddles.", "rev-vdW-DF2": [-1.86, 0.47, 9.0, 9.6, 10.0], "r²SCAN+rVV10": [-2.04, 0.49, 8.8, 9.4, 9.8], "optB88-vdW": [-1.75, 0.64, 7.1, 8.0, 8.6], "RPBE": [-1.66, 0.74, 6.0, 7.1, 7.9], "bonds_at_the_saddle": "C–H 1.60 Å", "log10_prefactor": 13.6}, {"step": "Ni(acac)2* + H* → Ni(acac)* + Hacac*", "note": "Its top isn't a converged saddle, but is held where a learned potential's was.", "rev-vdW-DF2": [-1.57, 4.4, 5.8, 6.7], "r²SCAN+rVV10": [-1.61, 1.01, 1.2, 3.1, 4.4], "optB88-vdW": [-1.23, 0.87, 2.7, 4.3, 5.5], "RPBE": [-1.19, 0.7, 4.5, 5.8, 6.8], "log10_prefactor": 12.0}, {"step": "Ni(acac)2* → Ni(acac)2(g)", "rev-vdW-DF2": [2.47, 2.47, -6.0, -1.5, 1.7], "r²SCAN+rVV10": [2.86, 2.86, -10.2, -4.9, -1.3], "optB88-vdW": [2.65, 2.65, -8.0, -3.1, 0.3], "RPBE": [0.01, 0.01, 13.0, 13.1, 13.1], "log10_prefactor": 20.2}], "Si2Cl6*": [{"step": "Si2Cl6* → Si2Cl6(g)", "rev-vdW-DF2": [0.54, 0.54, 11.8, 12.6, 13.1], "r²SCAN+rVV10": [0.58, 0.58, 11.5, 12.3, 12.9], "optB88-vdW": [10.1, 11.2, 11.9], "RPBE": [-0.39, 0.0, 13.0, 13.1, 13.1], "log10_prefactor": 17.4}, {"step": "Si2Cl6* → SiCl2SiCl3* + Cl*", "values": "as above"}, {"step": "Si2Cl6* → 2 SiCl3*", "note": "Its top isn't a converged saddle, but is held where a learned potential's was.", "rev-vdW-DF2": [-1.79, 4.9, 6.2, 7.1], "r²SCAN+rVV10": [-1.95, 0.75, 4.4, 5.8, 6.8], "optB88-vdW": [-1.75, 0.76, 4.3, 5.8, 6.8], "RPBE": [-1.47, 1.16, 0.2, 2.3, 3.8], "log10_prefactor": 12.5}], "H2*": [{"step": "H2* → H2(g)", "values": "as above"}, {"step": "H2* → 2 H*", "values": "as above"}], "acac*": [{"step": "acac* → CH3C(CH)O* + CH3CO*", "values": "as above"}, {"step": "acac* → CH3C(O)CHC(CH2)O* + H*", "rev-vdW-DF2": [-0.23, 0.78, 5.7, 6.9, 7.7], "r²SCAN+rVV10": [-0.35, 0.81, 5.3, 6.6, 7.4], "optB88-vdW": [-0.24, 0.78, 5.7, 6.9, 7.7], "RPBE": [-0.14, 0.84, 5.0, 6.3, 7.2], "bonds_at_the_saddle": "C–H 1.50 Å", "log10_prefactor": 13.7}]}, "the_precursor_alone": {"about": "One dose and purge of the precursor on the clean face at 400 °C, in rev-vdW-DF2's simulation.", "gases_given_off_less_taken_up_per_nm2": {"H2(g)": 3.7, "Ni(acac)2(g)": -1.1, "CH3CCH(g)": 0.14, "CO(g)": 0.064, "C2H2(g)": 0.034, "CH2CCHCCH(g)": 0.0064}, "left_on_each_nm2": {"O*": 4.2, "Si*": 2.6, "Ni*": 1.3, "CHCCH*": 1.1, "CH2CCHCCH*": 0.74, "CH2CCC*": 0.7}, "one_of_its_routes": "Ni(acac)2(g) → Ni* + 2 CH2CCHCCH* + 3 H2(g) + 4 O*", "steps": [{"step": "Ni(acac)2(g) → Ni(acac)2*", "values": "as above"}, {"step": "Ni(acac)2* → Ni(acac)* + acac*", "values": "as above"}, {"step": "Ni(acac)* → Ni* + acac*", "values": "as above"}, {"step": "acac* → CH3C(O)CHC(CH2)O* + H*", "times": "2", "values": "as above"}, {"step": "CH3C(O)CHC(CH2)O* → CH3CCHC(CH2)O* + O*", "times": "2", "rev-vdW-DF2": [-0.69, 0.74, 5.6, 7.0, 7.9], "r²SCAN+rVV10": [-0.77, 0.78, 5.2, 6.6, 7.6], "optB88-vdW": [-0.7, 0.73, 5.7, 7.0, 8.0], "RPBE": [-0.58, 0.93, 3.7, 5.4, 6.6], "bonds_at_the_saddle": "C–O 1.95 Å", "log10_prefactor": 13.5}, {"step": "CH3CCHC(CH2)O* → CH3CCHCCH2* + O*", "times": "2", "rev-vdW-DF2": [-1.31, 1.13, 2.2, 4.2, 5.7], "r²SCAN+rVV10": [-1.45, 1.21, 1.4, 3.5, 5.1], "optB88-vdW": [-1.34, 1.05, 3.1, 5.0, 6.3], "RPBE": [-1.36, 0.94, 4.2, 5.9, 7.1], "bonds_at_the_saddle": "C–O 2.30 Å", "log10_prefactor": 14.2}, {"step": "CH3CCHCCH2* → CH2CCHCCH2* + H*", "times": "2", "rev-vdW-DF2": [-0.06, 1.06, 2.8, 4.5, 5.7], "r²SCAN+rVV10": [-0.21, 1.08, 2.5, 4.3, 5.6], "optB88-vdW": [-0.03, 1.07, 2.7, 4.4, 5.7], "RPBE": [0.04, 1.22, 1.2, 3.2, 4.6], "bonds_at_the_saddle": "C–H 1.62 Å", "log10_prefactor": 13.9}, {"step": "CH2CCHCCH2* → CH2CCHCCH* + H*", "times": "2", "rev-vdW-DF2": [-0.17, 1.27, 0.5, 2.7, 4.2], "r²SCAN+rVV10": [-0.23, 1.29, 0.3, 2.5, 4.0], "optB88-vdW": [-0.24, 1.28, 0.3, 2.5, 4.1], "RPBE": [-0.19, 1.38, -0.7, 1.7, 3.4], "bonds_at_the_saddle": "C–H 1.66 Å", "log10_prefactor": 13.8}, {"step": "2 H* → H2*", "times": "3", "values": "as above"}, {"step": "H2* → H2(g)", "times": "3", "values": "as above"}]}, "by_thermodynamics": {"about": "Each reactant's most favourable overall reaction by itself or with the film, whatever its rate, among the calculated solids and this network's gases, by rev-vdW-DF2's free energy at 300 °C.", "Ni(acac)2": {"reaction": "25 NiSi(s) + Ni(acac)2(g) → 13 Ni2Si(s) + 2 SiO2(s) + 10 SiC(s) + 7 H2(g)", "electronic energy, and free energy at 200, 300 and 400 °C with each gas at 1 bar, in eV": {"rev-vdW-DF2": [-10.33, -14.33, -14.87, -15.39], "r²SCAN+rVV10": [-12.26, -16.26, -16.8, -17.32], "optB88-vdW": [-11.49, -15.49, -16.03, -16.55], "RPBE": [-6.59, -10.59, -11.13, -11.65]}, "agreement": "The functionals agree on the sign at 300 °C, where they differ by up to 5.67 eV, or 39% of its mean size."}, "Si2Cl6": {"reaction": "1/2 NiSi(s) + Si2Cl6(g) → 1/2 NiSi2(s) + 3/2 SiCl4(g)", "electronic energy, and free energy at 200, 300 and 400 °C with each gas at 1 bar, in eV": {"rev-vdW-DF2": [-0.1, -0.37, -0.42, -0.46], "r²SCAN+rVV10": [-0.21, -0.48, -0.53, -0.57], "optB88-vdW": [-0.01, -0.28, -0.33, -0.38], "RPBE": [-0.12, -0.39, -0.44, -0.49]}, "agreement": "The functionals agree on the sign at 300 °C, where they differ by up to 0.20 eV, or 47% of its mean size."}, "H2": "none"}, "decomposition_in_the_gas": {"method": "Single points in Gaussian bases in our DFT code, on PBE0-D3(BJ) structures, for the single steps that a search with the learned potential OrbMol-v2 found likeliest. Saddles have transition-state theory's rates, and bonds that break without one a ceiling, from rejoining at every collision. The rates are for 10 Pa of the vapour in 100 Pa of N2, and are forward ones alone, so less is lost where the products rejoin. Surfaces, chains and routes of several steps aren't counted, and can be far faster. Against 5 measured rates of silanes' and aluminium alkyls' eliminations at high pressure, the rates were off by a mean factor of 18.1 in ωB97M-V, 19.8 in PBE0-D3(BJ) and 86.0 in r²SCAN-D4. As free-energy barriers, in ωB97M-V, 8 differences between them of over 0.2 eV (0.68 on average) were 29% off, and 100% had the right sign. So ωB97M-V missed our pass mark (tenfold, with differences under 50% off and 85% right in sign). No transition metal's rate was checked, nor the slowing at low pressure. These rates aren't in the simulation.", "Ni(acac)2": {"fastest_at_400_°C": "Ni(acac)2 → Ni(acac)(CH3) + CH3C(O)CHCO", "doubts": ["Some of these results are doubtful; see the notes after them."], "log10 of a ceiling on the calculated channels' forward rate per second at 200, 300 and 400 °C": {"ωB97M-V": [-10.2, -6.0, -3.0], "PBE0-D3(BJ)": [-9.4, -5.3, -2.4], "r²SCAN-D4": [-10.0, -4.3, -0.3], "ωB97M(2)": [-12.4, -6.2, -1.9], "CCSD(T)": [-10.5, -4.7, -0.6]}, "notes_on_the_results": {"doubts": ["The fastest channel, Ni(acac)2 → Ni(acac)(CH3) + CH3C(O)CHCO, needs a change of spin, so its real rate may be lower by many powers of ten.", "ωB97M-V's barrier of Ni(acac)2 → Ni(acac)(CH3) + CH3C(O)CHCO is 31 kJ/mol above CCSD(T)'s 192 (both electronic), so the main value is unsure."]}}, "Si2Cl6": {"fastest_at_400_°C": "Si2Cl6 → SiCl4 + SiCl2", "log10 of the calculated channels' forward rate per second at 200, 300 and 400 °C": {"ωB97M-V": [-7.2, -3.5, -1.0], "PBE0-D3(BJ)": [-7.7, -3.9, -1.3], "r²SCAN-D4": [-7.7, -4.0, -1.3], "ωB97M(2)": [-8.3, -4.4, -1.7], "CCSD(T)": [-8.8, -4.8, -2.1]}}, "H2": {"fastest_at_400_°C": "H2 → 2 H", "log10 of a ceiling on the calculated channels' forward rate per second at 200, 300 and 400 °C": {"ωB97M-V": [-39.8, -31.6, -25.8], "PBE0-D3(BJ)": [-38.0, -30.1, -24.5], "r²SCAN-D4": [-39.4, -31.3, -25.6], "ωB97M(2)": [-39.8, -31.6, -25.8], "CCSD(T)": [-40.2, -31.9, -26.1]}}}}, "simulated_growth": {"about": "Simulated every 25 °C. Growth is the metal's atoms a nm² in the last cycle, and counts from 0.15. It's unlimited, as in chemical vapour deposition, if it's over 30 or if a dose of the precursor by itself still deposits over a quarter as much after 200 to 1,900 s of it, on the shared steps, which lack any traps or routes that this cycle's add. That deposit may then still be changing, by tenfold or more. What one reactant deposits otherwise is named at about that share, and etching is a net loss of the metal. Such rates assume an endless supply of gas. Self-limited growth needn't be saturated, since the cycle may clear the residues that stop a reactant by itself. A window is where growth is self-limited, the metal's share of the deposit is within 9 at.% of the film's, the precursor doesn't go on depositing with its residues, and no foreign solid is named. One is named only if it's favoured at the end of every dose (in unlimited growth, of the precursor's), among the elements and the incomplete set of compounds, nearly all binary, that were calculated. The face also has to hold over one atom a nm² of each of its foreign elements, even if only in whole ligands, so a solid may be favoured within a window too. Of several, the one that gains most for each of its atoms is named, though another may be more stable. All four functionals put every checked deposition from a halide, a carbonyl or RuO4 too far uphill, by about half of its enthalpy's mean size, so a lack of growth, or etching, may be false even where they agree.", "doubt": "Any metal from the precursor by itself grows at this compound face's rates, though it would soon cover the face, so such growth may be false. The precursor's carbon has no sink in the model's main runs, so any that stays shuts the face, and limits the growth by assumption. A lack of deposition by the precursor alone, or a window's upper end, is therefore no sign that it's stable. In the other limit, if its carbon can also become graphite with no barrier, which may be too easy, the precursor alone still stops up to 650 °C in rev-vdW-DF2. Other residues, or fragments that don't reach bare C, can still shut the face, so that is no sign of stability either. At 375 to 400 °C in r²SCAN+rVV10 the cycles don't settle, but swing, and their mean is given. Such swings need the model's uniform layer, and may not be real. Near or below the simulated amounts of O*, DFT's layers rebuild the face or react, so their saturation is unsure, and a real face may go on reacting.", "rev-vdW-DF2": {"outcomes": {"50 to 150 °C": "no growth of NiSi, with solid SiO2 favoured", "175 to 200 °C": "no growth of NiSi, with solid C favoured", "225 to 275 °C": "no growth of NiSi, with solid SiO2 favoured", "300 to 400 °C": "no growth of NiSi, with solid C favoured", "425 °C": "self-limited growth, off the film's composition, with solid C favoured", "450 °C": "self-limited growth, off the film's composition, with solid SiO2 favoured", "475 to 650 °C": "self-limited growth, off the film's composition"}, "°C": [100, 150, 200, 250, 300, 350, 400], "Ni in a cycle": [0, 0, 0.011, 0.018, 0.0063, 0.013, 0.12], "Si in a cycle": [0, 0, 0, 0.0088, 0.01, 0.024, 0.066], "Ni from the precursor alone, with no sink for its carbon": [0, 0, 0, 0, 0, 0, 0], "Ni from the precursor alone, if its residues can form solids, and its carbon graphite, with no barrier": [0, 0, 0, 0, 0, 0, 0.0056], "still_changing_in_the_last_cycle": "200 to 275 °C", "C left in broken ligands by its first dose": [24, 17, 12, 12, 10, 10, 10], "at_400_°C_where_the_cycles_give_no_growth": {"left_on_each_nm2": {"Si*": 2.6, "CH2CCHCCH*": 1.5, "Ni*": 1.5, "CH2CCC*": 1.2}, "most_limiting_step": "CH2CCC* → CH2C* + C2*, in the dose and purge of H2. Its barrier on the bare face is 2.04 eV. Made ten times faster both ways, it raises the growth a few cycles later from 0.12 to 0.27, the most of 43 tried that pile up no residue. Over the last 20 of 200 more cycles the mean growth is 0.32 with that haste, and 0.12 without."}}, "r²SCAN+rVV10": {"outcomes": {"50 to 175 °C": "no growth of NiSi, with solid SiO2 favoured", "200 °C": "no growth of NiSi, with solid C favoured", "225 °C": "no growth of NiSi, with solid SiO2 favoured", "250 to 300 °C": "no growth of NiSi, with solid C favoured", "325 to 375 °C": "no growth of NiSi, with solid SiO2 favoured", "400 °C": "no growth of NiSi, with solid C favoured", "425 °C": "no growth of NiSi, with solid SiC favoured", "450 to 500 °C": "self-limited growth, off the film's composition, with solid C favoured", "525 to 550 °C": "self-limited growth, off the film's composition, with solid SiO2 favoured", "575 to 650 °C": "self-limited growth, off the film's composition"}, "°C": [100, 150, 200, 250, 300, 350, 400], "Ni in a cycle": [0, 0, 0, 0, 0.026, 0.037, 0.035], "Si in a cycle": [0, 0, 0, 0, 0.012, 0.019, 0.017], "Ni from the precursor alone, with no sink for its carbon": [0, 0, 0, 0, 0, 0, 0], "Ni from the precursor alone, if its residues can form solids, and its carbon graphite, with no barrier": [0, 0, 0, 0, 0, 0, 0], "still_changing_in_the_last_cycle": "275 to 350 °C", "where_the_layer_swings_from_cycle_to_cycle_so_that_the_last_ones'_mean_is_given": "375 to 425 °C", "C left in broken ligands by its first dose": [25, 25, 15, 16, 17, 14, 12], "at_400_°C_where_the_cycles_give_no_growth": {"left_on_each_nm2": {"CH2CCC*": 4.0, "Ni*": 2.6, "Si*": 2.2, "O*": 0.85}}}, "optB88-vdW": {"outcomes": {"50 to 150 °C": "no growth of NiSi, with solid SiO2 favoured", "175 to 200 °C": "no growth of NiSi, with solid C favoured", "225 to 400 °C": "no growth of NiSi, with solid SiO2 favoured", "425 to 450 °C": "self-limited growth, with solid SiO2 favoured", "475 °C": "self-limited growth, off the film's composition, with solid SiO2 favoured", "500 to 625 °C": "self-limited growth, off the film's composition", "650 °C": "unlimited growth, off the film's composition, with solid C favoured; the precursor by itself deposits more if its residues can form Ni3C (which is unstable to its elements at 300 °C, and so stands for an impure film)"}, "°C": [100, 150, 200, 250, 300, 350, 400], "Ni in a cycle": [0, 0.0072, 0, 0, 0.013, 0.022, 0.038], "Si in a cycle": [0, 0, 0, 0, 0.011, 0.022, 0.038], "Ni from the precursor alone, with no sink for its carbon": [0, 0, 0.0075, 0, 0.0056, 0, 0], "Ni from the precursor alone, if its residues can form solids, and its carbon graphite, with no barrier": [0, 0, 0.01, 0, 0.0055, 0, 0], "still_changing_in_the_last_cycle": "175 and 350 to 400 °C", "earlier_cycles_that_did_grow_where_the_last_doesn't,_if_ten_or_more": {"400 °C": 13}, "C left in broken ligands by its first dose": [25, 15, 17, 16, 12, 11, 11], "at_400_°C_where_the_cycles_give_no_growth": {"left_on_each_nm2": {"CH2CCC*": 3.5, "Si*": 2.5, "O*": 2.2, "Ni*": 0.27}, "most_limiting_step": "CH2CCC* → CH2C* + C2*, in the dose and purge of H2. Its barrier on the bare face is 1.97 eV. Made ten times faster both ways, it raises the growth a few cycles later from 0.038 to 0.18, the most of 37 tried that pile up no residue. Over the last 20 of 200 more cycles the mean growth is 0.18 with that haste, and 0.036 without."}}, "RPBE": {"outcomes": {"50 to 650 °C": "no growth of NiSi"}, "°C": [100, 150, 200, 250, 300, 350, 400], "Ni in a cycle": [0, 0, 0, 0, 0, 0, 0], "Si in a cycle": [0, 0, 0, 0, 0, 0, 0], "Ni from the precursor alone, with no sink for its carbon": [0, 0, 0, 0, 0, 0, 0], "Ni from the precursor alone, if its residues can form solids, and its carbon graphite, with no barrier": [0, 0, 0, 0, 0, 0, 0], "C left in broken ligands by its first dose": [0, 0, 0, 0, 0, 0, 0], "at_400_°C_where_the_cycles_give_no_growth": {"left_on_each_nm2": {"Si*": 2.6, "Ni*": 2.1}, "most_limiting_step": "Ni(acac)2* → Ni(acac)* + acac*, in the dose and purge of Ni(acac)2. Its barrier on the bare face is 0.22 eV. Made ten times faster both ways, it raises the growth a few cycles later from 1.9e-05 to 0.00018, the most of 33 tried that pile up no residue. Over the last 20 of 200 more cycles the mean growth is 0.00015 with that haste, and 1.8e-05 without."}}, "rev-vdW-DF2, if every adsorbate crowds every other": {"50 to 150 °C": "no growth of NiSi, with solid SiO2 favoured", "175 to 475 °C": "no growth of NiSi, with solid C favoured", "500 to 525 °C": "self-limited growth, off the film's composition, with solid C favoured", "550 °C": "self-limited growth, off the film's composition; the precursor by itself deposits more if its residues can form Ni3C (which is unstable to its elements at 300 °C, and so stands for an impure film)", "575 to 650 °C": "unlimited growth, off the film's composition, with solid C favoured; the precursor by itself deposits more if its residues can form Ni3C (which is unstable to its elements at 300 °C, and so stands for an impure film)"}, "rev-vdW-DF2, if a metal atom can join or leave the film with one halogen, as at a kink": {"50 to 150 °C": "no growth of NiSi, with solid SiO2 favoured", "175 to 200 °C": "no growth of NiSi, with solid C favoured", "225 to 275 °C": "no growth of NiSi, with solid SiO2 favoured", "300 to 400 °C": "no growth of NiSi, with solid C favoured", "425 °C": "self-limited growth, off the film's composition, with solid C favoured", "450 °C": "self-limited growth, off the film's composition, with solid SiO2 favoured", "475 to 650 °C": "self-limited growth, off the film's composition"}}, "one_simulated_cycle": {"about": "Cycle 73 of rev-vdW-DF2's simulation at 425 °C, on each nm². Only the largest amounts are given.", "doses": [{"dose": "Ni(acac)2", "gases_given_off_less_taken_up": {"H2(g)": 1.2, "Ni(acac)2(g)": -0.39, "CO(g)": 0.082, "CH3CCH(g)": 0.041, "CH2CCHCCH(g)": 0.026, "C2H2(g)": 0.025}, "left_after_its_purge": {"Ni*": 2.6, "O*": 2.5, "Si*": 2.5, "CH2CCC*": 1.2, "CH2CCHCCH*": 1.1, "CHCCH*": 0.75}, "change_in_solids": {"Ni2Si(s)": 0.37, "Ni3Si2(s)": -0.13, "NiSi(s)": -0.095}}, {"dose": "Si2Cl6", "gases_given_off_less_taken_up": {"Si2Cl6(g)": -0.1, "H2(g)": 0.085, "CO(g)": 0.085}, "left_after_its_purge": {"O*": 2.5, "Si*": 2.1, "Ni*": 1.9, "CH2CCC*": 1.2, "CH2CCHCCH*": 1.1}, "change_in_solids": {"Ni3Si2(s)": 0.33, "NiSi(s)": 0.28, "Ni2Si(s)": -0.25}}, {"dose": "H2", "gases_given_off_less_taken_up": {"H2(g)": -3.4, "C2H4(g)": 1.4, "H2O(g)": 1.3, "HCl(g)": 0.61, "C2H2(g)": 0.14, "CH3CCH(g)": 0.1, "CO(g)": 0.085}, "left_after_its_purge": {"Si*": 2.6, "Ni*": 2.5, "O*": 1.1, "CH2CCHCCH*": 0.93, "CH2CCC*": 0.7, "C2*": 0.48}, "change_in_solids": {"Ni3Si2(s)": -0.18, "NiSi(s)": -0.17, "Ni2Si(s)": 0.057}}]}, "simulated_window_up_to_400_°C": {"rev-vdW-DF2": "none", "r²SCAN+rVV10": "none", "optB88-vdW": "none", "RPBE": "none", "agreement": "No functional has one.", "rev-vdW-DF2, if every adsorbate crowds every other": "none", "rev-vdW-DF2, if a metal atom can join or leave the film with one halogen, as at a kink": "none"}}